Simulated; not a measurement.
{"formula": "BaPd2In2", "space_group": "I4/mmm", "property": "electric field gradients and quadrupole couplings", "method": {"name": "r²SCAN", "program": "our DFT code", "known_error": "In our tests on 74 crystals, 83 quadrupole couplings of various elements lay typically 10% from the measured ones, and within 25% four times in five, though small ones can be far off."}, "notes": ["The gradients are for atoms at rest. Vzz is the tensor's principal value of largest size. A coupling is the size of eQVzz/h, for the isotope's tabulated quadrupole moment Q (Stone, IAEA, INDC(NDS)-0833, 2021).", "Spin–orbit coupling is left out, which can move the gradients at and beside In. In our tests it moved some heavy elements' by next to nothing, and Bi's in Bi₂Se₃ by over half.", "The gradient at Pd is what is left of large parts that cancel. In our repeats of gradients over 0.3 × 10²¹ V/m² that passed our other checks, our DFT code's and VASP's sizes differed by over a quarter at 3 of 36 sites of Pd and 12 of 55 of Pt."], "caution": "Some of these results are doubtful; see the notes after them.", "structure": {"cell": {"a": 4.931, "c": 10.446}, "sites": [["Ba", "2a", 0, 0, 0], ["Pd", "4d", 0, 0.5, 0.25], ["In", "4e", 0, 0, 0.3533]], "relaxed_in": "r²SCAN", "starting_structure": "a calculated one from the Open Quantum Materials Database"}, "values": {"sites": {"Ba": {"Vzz_1e21_V_per_m2": -7.47, "asymmetry": 0.0, "isotope": "137Ba", "quadrupole_coupling_size_MHz": 42.6, "highest_NQR_line_MHz": 21.3}, "Pd": {"Vzz_1e21_V_per_m2": 7.19, "asymmetry": 0.0, "isotope": "105Pd", "quadrupole_coupling_size_MHz": 115, "highest_NQR_line_MHz": 34.4}, "In": {"Vzz_1e21_V_per_m2": 3.27, "asymmetry": 0.0, "Vzz_axis": "along c", "isotope": "115In", "quadrupole_coupling_size_MHz": 61.0, "highest_NQR_line_MHz": 10.2}}}, "ground_state": {"method": "r²SCAN", "program": "our DFT code", "energy_above_hull_meV_per_atom": 41, "magnetic_order": "none"}, "notes_on_the_results": {"notes": ["By Löwdin's projections, In's p orbital along the axis of Vzz holds 0.71 electrons, and the two across it 0.69 each on average. These counts move charge from anions to cations, so they compare only between sites with like neighbours, and to about 0.03 electron. In our tests an imbalance of under 0.2 electron followed the gradient poorly.", "At Ba and Pd, a coarser mesh of k-points may change the gradient by up to a quarter, or by 0.04 × 10²¹ V/m² where it is small.", "The remaining notes are on the crystal's structure and ground state.", "Another structure of this formula, one from Alexandria in space group P4/nmm, lies 23 meV per atom below the crystal."]}, "run_times": {"this_property": ["Our DFT code, r²SCAN single point with electric field gradients, 2 runs (5 atoms): 40 s (1,600 k-points) and 45 s (3,200 k-points) on 4 vCPUs (Intel Xeon).", "Our DFT code, r²SCAN single point (5 atoms, 800 k-points): 18 s on 4 vCPUs (Intel Xeon).", "Together these used 6.9 vCPU-minutes."]}}